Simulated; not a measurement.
{"formula": "Rh2AgZn9", "space_group": "P4/mmm", "property": "plasma frequency and Fermi velocity", "method": {"name": "r²SCAN", "program": "The DFT code and BoltzTraP2 26.3.1", "known_error": "In our tests on 28 metals, its plasma frequencies missed the measured ones by 13% in the median and were mostly too high, most of all in the magnets Fe and FeSn, at 1.7 and 2.6 times the measured."}, "notes": ["BoltzTraP2 interpolated the bands from 1944 irreducible k-points. The sums over the Fermi surface are at 300 K, without spin–orbit coupling. The plasma frequency is Drude's, unscreened. All electrons are taken to have one mean free path λ, which isn't calculated. Correlations that make electrons heavier are left out."], "structure": {"cell": {"a": 3.807, "c": 11.498}, "sites": [["Rh", "2g", 0, 0, 0.3407], ["Ag", "1a", 0, 0, 0], ["Zn", "1c", 0.5, 0.5, 0], ["Zn", "2e", 0, 0.5, 0.5], ["Zn", "2h", 0.5, 0.5, 0.3356], ["Zn", "4i", 0, 0.5, 0.1762]], "relaxed_in": "r²SCAN", "starting_structure": "a calculated one from the Alexandria database"}, "values": {"plasma_frequency_eV": 5.9, "rms_fermi_velocity_1e5_m_per_s": 8.19, "resistivity_times_mean_free_path_1e-16_ohm_m2": 12.1, "lowest_plasma_frequency_eV": 4.42, "highest_plasma_frequency_eV": 6.52, "resistivity_times_mean_free_path_along_best_axis_1e-16_ohm_m2": 10.0, "resistivity_times_mean_free_path_along_worst_axis_1e-16_ohm_m2": 20.2}, "ground_state": {"method": "r²SCAN", "program": "dft", "energy_above_hull_meV_per_atom": 30, "magnetic_order": "none"}, "notes_on_the_results": {"notes": ["The plasma frequency is 6.52 eV in the ab plane and 4.42 along c, with a root mean square of 5.90. On their own k-mesh, these sums have 0.28 states per eV and atom at the Fermi level.", "The resistivity times λ is 10.0 × 10⁻¹⁶ Ω m² in the ab plane and 20.2 along c, with a harmonic mean of 12.1."]}, "run_times": {"this_property": ["r²SCAN single point with band energies (12 atoms, 256 k-points, bands at 56 k-points): 13 s on 4 vCPUs (AMD EPYC).", "r²SCAN single point with band energies, 9 runs (12 atoms, 256 k-points): from 11 s (bands at 126 k-points) to 25 s (bands at 972 k-points) on 16 vCPUs (AMD EPYC), summing to 2.9 min.", "BoltzTraP2, band interpolation and Boltzmann transport, 5 runs (12 atoms, 7 bands): from 9 s (56 irreducible k-points) to 32 s (1,944 irreducible k-points) on 4 vCPUs (Intel Xeon), summing to 73 s.", "Together these used 51 vCPU-minutes."]}}